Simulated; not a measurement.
{"formula": "Ti3PdN", "space_group": "Cmcm", "property": "orbital make-up of the electronic states", "method": {"name": "r²SCAN, with Löwdin's projections of the states", "program": "our DFT code", "known_error": "In our tests on 61 crystals, our DFT code and VASP agreed within 0.05 eV on a centre and 1 point on a share nine times in ten, but another choice of orbitals often changes a share by 10 to 60% of itself, and typically moves a centre by 0.1 eV, or by 0.3 for an early metal's d and 0.7 for a metal's p."}, "notes": ["Our DFT code projects the states on free atoms' orbitals, made orthogonal by Löwdin's method, and our own script averages over energy, so counts and shares are approximate.", "A shell's centre is the mean energy of the middle 80% of its filled states, over all its element's atoms, and its marks are the means around their 10% and 90% points. Its count includes its share of the bonds, so a formally empty shell has one too.", "What a shell has below the lowest energy that is counted, as in the 2s bands of N, O and F, is left out, so its count can be short.", "Energies are from the Fermi level, and states are counted down to −12 eV. A shell may have gaps between its marks, so its centre is a mean and needn't be a level. Weight in a distant band can pull a mark far out, and the centre too.", "Densities of states are of both spins, and are converged to about 5%, except beside narrow peaks and in dips. Those at the Fermi level are averaged over about 0.1 eV, so beside a steep edge they take in its tail.", "The rest of the states lies in shells that aren't named, such as most elements' outer s, or in no orbital, as between the atoms. Most metals' empty p shells aren't projected on, so their neighbours' counts and shares take in part of that weight."], "structure": {"cell": {"a": 3.041, "b": 10.876, "c": 8.265}, "sites": [["Ti", "4c", 0, 0.0454, 0.25], ["Ti", "8f", 0, 0.3767, 0.0514], ["Pd", "4c", 0, 0.7476, 0.25], ["N", "4a", 0, 0, 0]], "relaxed_in": "r²SCAN", "starting_structure": "a calculated one from the Alexandria database"}, "values": {"filled_shells": {"Ti 3d": {"electrons_per_atom": 2.7, "centre_eV": -2.08, "lower_mark_eV": -5.5, "upper_mark_eV": -0.3}, "Pd 4d": {"electrons_per_atom": 9.2, "centre_eV": -3.99, "lower_mark_eV": -4.8, "upper_mark_eV": -2.9}, "N 2p": {"electrons_per_atom": 4.2, "centre_eV": -5.37, "lower_mark_eV": -6.3, "upper_mark_eV": -3.6}}, "states_at_the_fermi_level_per_eV_per_atom": 0.69, "mean_states_per_eV_per_atom_in_ranges_from_the_fermi_level": {"−1.5 to 0 eV": 0.79, "−0.3 to 0 eV": 0.65, "0 to 0.3 eV": 0.72, "0 to 1.5 eV": 0.85}, "shares_at_the_fermi_level_percent": {"Ti 3d": 80, "Pd 4d": 9, "N 2p": 2, "the rest": 10}, "states_at_the_fermi_level_per_eV_per_atom_of_its_element": {"Ti 3d": 0.92, "Pd 4d": 0.3, "N 2p": 0.058}}, "ground_state": {"method": "r²SCAN", "program": "our DFT code", "energy_above_hull_meV_per_atom": 17, "magnetic_order": "none"}, "notes_on_the_results": {"notes": ["Within 1.5 eV of the Fermi level the density of states, per eV and atom and averaged over about 0.1 eV, is highest (1.20) at the upper end of that range. Within 1.5 eV of the Fermi level it is lowest (0.63) at −0.25 eV.", "The remaining notes are on the crystal's structure and ground state.", "The crystal lies 17 meV per atom above another structure of this formula, one from Alexandria in space group Imma."]}, "run_times": {"this_property": ["Our DFT code, r²SCAN single point with density of states (10 atoms, 720 k-points, 3,872-point k-mesh for the density of states): 33 s on 16 vCPUs (AMD EPYC)."]}}